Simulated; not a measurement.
{"formula": "Pb2OF2", "space_group": "P4_2/nmc", "property": "refractive index and optical absorption", "method": {"name": "r²SCAN by independent particles, moved to HSE06's gap, without excitons, local fields, phonons or spin–orbit coupling", "program": "dft", "known_error": "In our tests on 54 crystals with direct gaps over 1.2 eV, it missed the refractive index measured below the gap by 3% on average, while Abbe numbers were about a quarter too high, and absorption near the edge was often only half the measured."}, "notes": ["If p, d or f levels of Pb form a band edge, spin–orbit coupling mixes them, which can shrink the spread between polarisations.", "The onsets share the error of HSE06's gap. In our tests on 150 semiconductors to which it gave 1 to 4 eV, HSE06 missed the measured gap by 0.3 eV on average, and was up to about 1 eV too narrow in ionic ones.", "In our tests on five halides of Tl or Pb, HSE06's gap with the coupling was 0.4 to 1.0 eV narrower than the measured one.", "The remaining notes are on the crystal's structure and ground state.", "The gap in r²SCAN is typically 20 to 30% too narrow, by our tests.", "With spin–orbit coupling a gap in r²SCAN is usually too narrow, so it needn't be nearer the real one than the gap without."], "caution": "Some of these results are doubtful; see the notes after them.", "values": {"refractive_index_at_long_wavelengths": 2.0, "electronic_permittivity": 4.0, "refractive_index_at_589_nm": 2.07, "refractive_index_at_589_nm_by_polarisation": {"across c": 2.06, "along c": 2.08}, "birefringence_at_long_wavelengths": 0.022, "birefringence_at_589_nm": 0.023, "abbe_number": 21, "onset_of_direct_absorption_at_1_per_μm_eV": 4.09, "onset_above_band_gap_eV": 0.25, "onset_of_direct_absorption_at_10_per_μm_eV": 4.45, "direct_absorption_at_589_nm_per_μm": 0, "efficiency_of_an_ideal_solar_cell_0.5_μm_thick_by_direct_absorption_percent": 0.0}, "structure": {"origin_choice": 2, "cell": {"a": 8.199, "c": 5.726}, "sites": [["Pb", "8g", 0.25, 0.0263, 0.0575], ["O", "4d", 0.25, 0.25, 0.3362], ["F", "8f", 0.5387, 0.4613, 0.25]], "relaxed_in": "r²SCAN", "starting_structure": "a measured one from the Crystallography Open Database"}, "ground_state": {"method": "r²SCAN", "program": "dft", "energy_above_hull_meV_per_atom": 0, "magnetic_order": "none"}, "notes_on_the_results": {"notes": ["Every transition is moved up by 0.59 eV, which makes the least direct gap 4.09 eV, as in HSE06. The band gap in HSE06 is 3.84 eV, and without phonons nothing is absorbed between the two.", "The transition across r²SCAN's least direct gap, at Γ, is allowed: its Kane energy 2|p|²/m is 3.43 eV, as a mean over polarisations (5.1 across c and 0.00 along c). That is summed over the 2 transitions within about 0.03 eV of the lowest.", "Some polarisation reaches 1 per μm at 4.09 eV, and at 4.28 eV all of them do, a spread of 0.20 eV. By axis, it is first reached at 4.09 eV across c and 4.28 eV along c.", "Up to 11 eV, the mean ε₂, smoothed, has peaks of 5.8 at 5.7 eV and 5.3 at 7.4 eV.", "Spin–orbit coupling, which is left out, narrows the least direct gap by 0.19 eV, and may move the onsets by as much.", "The remaining notes are on the crystal's structure and ground state.", "Learned potentials relaxed some other structures of this formula and put them higher, and DFT didn't calculate them, so one may still be lower."]}, "run_times": {"this_property": ["HSE06 single point (20 atoms, 16 k-points): 17 s on 16 vCPUs (AMD EPYC).", "r²SCAN single point with independent-particle optics, 2 runs (20 atoms, 48 k-points): 19 s (1 k-point for the optics, 40 empty bands) and 7.1 min (75 empty bands) on 4 vCPUs (AMD EPYC).", "Together these used 34 vCPU-minutes."]}}